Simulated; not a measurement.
{"formula": "K2NaTcO4", "space_group": "I-4", "property": "electric field gradients and quadrupole couplings", "method": {"name": "r²SCAN", "program": "dft", "known_error": "In our tests on 74 crystals, 83 quadrupole couplings of various elements lay typically 10% from the measured ones, and within 25% four times in five, though small ones can be far off."}, "notes": ["The gradients are for atoms at rest. Vzz is the tensor's principal value of largest size. A coupling is the size of eQVzz/h, for the isotope's tabulated quadrupole moment Q (Stone, IAEA, INDC(NDS)-0833, 2021). A site's number counts its element's sites in the structure's order."], "structure": {"cell": {"a": 6.046, "c": 7.365}, "sites": [["K", "2a", 0, 0, 0], ["K", "2c", 0, 0.5, 0.25], ["Na", "2b", 0, 0, 0.5], ["Tc", "2d", 0, 0.5, 0.75], ["O", "8g", 0.1666, 0.2736, 0.6651]], "relaxed_in": "r²SCAN", "starting_structure": "a calculated one from the Alexandria database"}, "values": {"sites": {"K1": {"Vzz_1e21_V_per_m2": 1.28, "asymmetry": 0.0, "isotope": "39K", "quadrupole_coupling_size_MHz": 1.87, "highest_NQR_line_MHz": 0.934}, "K2": {"Vzz_1e21_V_per_m2": 2.42, "asymmetry": 0.0, "isotope": "39K", "quadrupole_coupling_size_MHz": 3.52, "highest_NQR_line_MHz": 1.76}, "Na": {"Vzz_1e21_V_per_m2": 0.71, "asymmetry": 0.0, "Vzz_axis": "along c", "isotope": "23Na", "quadrupole_coupling_size_MHz": 1.78, "highest_NQR_line_MHz": 0.889}, "Tc": {"Vzz_1e21_V_per_m2": 3.88, "asymmetry": 0.0, "isotope": "99Tc", "quadrupole_coupling_size_MHz": 12.1, "highest_NQR_line_MHz": 2.02}, "O": {"Vzz_1e21_V_per_m2": 6.32, "asymmetry": 0.59, "isotope": "17O", "quadrupole_coupling_size_MHz": 3.91, "highest_NQR_line_MHz": 1.11}}}, "ground_state": {"method": "r²SCAN", "program": "dft", "energy_above_hull_meV_per_atom": 42, "magnetic_order": "none"}, "notes_on_the_results": {"notes": ["The remaining notes are on the crystal's structure and ground state.", "At its size, the gap in r²SCAN is typically 20 to 40% too narrow, by our tests, and can be under half the real one."]}, "run_times": {"this_property": ["r²SCAN single point with electric field gradients (8 atoms, 288 k-points): 9 s on 4 vCPUs (Intel Xeon)."]}}